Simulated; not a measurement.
{"formula": "Ba7Ca3", "space_group": "Amm2", "property": "electric field gradients and quadrupole couplings", "method": {"name": "r²SCAN", "program": "dft", "known_error": "In our tests on 74 crystals, none a known magnet or with a U, 83 quadrupole couplings lay typically 10% from the measured ones, but small ones can be far off, and in four salts with nearly degenerate d orbitals Fe's Mössbauer splittings were mostly 1.6 to 3 times too large."}, "notes": ["The gradients are for atoms at rest. Vzz is the tensor's principal value of largest size. A coupling is the size of eQVzz/h, for the isotope's tabulated quadrupole moment Q (Stone, IAEA, INDC(NDS)-0833, 2021). A site's number counts its element's sites in the structure's order."], "caution": "Some of these results are doubtful; see the notes after them.", "structure": {"cell": {"a": 6.867, "b": 6.876, "c": 24.926}, "sites": [["Ba", "2a", 0, 0, 0], ["Ba", "2a", 0, 0, 0.1961], ["Ba", "2a", 0, 0, 0.392], ["Ba", "2a", 0, 0, 0.6049], ["Ba", "2b", 0.5, 0, 0.2884], ["Ba", "2b", 0.5, 0, 0.5039], ["Ba", "2b", 0.5, 0, 0.8896], ["Ca", "2a", 0, 0, 0.7886], ["Ca", "2b", 0.5, 0, 0.1044], ["Ca", "2b", 0.5, 0, 0.6968]], "relaxed_in": "r²SCAN", "starting_structure": "a calculated one from the Alexandria database"}, "values": {"sites": {"Ba1": {"Vzz_1e21_V_per_m2": -2.98, "asymmetry": 0.4, "Vzz_axis": "along a", "isotope": "137Ba", "quadrupole_coupling_size_MHz": 17.0, "highest_NQR_line_MHz": 8.72}, "Ba2": {"Vzz_1e21_V_per_m2": -0.34, "asymmetry": 0.19, "Vzz_axis": "along c", "isotope": "137Ba", "quadrupole_coupling_size_MHz": 1.91, "highest_NQR_line_MHz": 0.963}, "Ba3": {"Vzz_1e21_V_per_m2": 1.84, "asymmetry": 0.1, "Vzz_axis": "along a", "isotope": "137Ba", "quadrupole_coupling_size_MHz": 10.5, "highest_NQR_line_MHz": 5.26}, "Ba4": {"Vzz_1e21_V_per_m2": 1.63, "asymmetry": 0.4, "Vzz_axis": "along b", "isotope": "137Ba", "quadrupole_coupling_size_MHz": 9.29, "highest_NQR_line_MHz": 4.77}, "Ba5": {"Vzz_1e21_V_per_m2": 2.23, "asymmetry": 0.79, "Vzz_axis": "along a", "isotope": "137Ba", "quadrupole_coupling_size_MHz": 12.8, "highest_NQR_line_MHz": 7.0}, "Ba6": {"Vzz_1e21_V_per_m2": 1.98, "asymmetry": 0.56, "Vzz_axis": "along a", "isotope": "137Ba", "quadrupole_coupling_size_MHz": 11.3, "highest_NQR_line_MHz": 5.92}, "Ba7": {"Vzz_1e21_V_per_m2": -1.19, "asymmetry": 0.77, "Vzz_axis": "along a", "isotope": "137Ba", "quadrupole_coupling_size_MHz": 6.79, "highest_NQR_line_MHz": 3.72}, "Ca1": {"Vzz_1e21_V_per_m2": -0.43, "asymmetry": 0.69, "isotope": "43Ca", "quadrupole_coupling_size_MHz": 0.421, "highest_NQR_line_MHz": 0.086}, "Ca2": {"Vzz_1e21_V_per_m2": 0.42, "asymmetry": 0.8, "isotope": "43Ca", "quadrupole_coupling_size_MHz": 0.418, "highest_NQR_line_MHz": 0.084}, "Ca3": {"Vzz_1e21_V_per_m2": 0.44, "asymmetry": 0.23, "isotope": "43Ca", "quadrupole_coupling_size_MHz": 0.439, "highest_NQR_line_MHz": 0.094}}}, "ground_state": {"method": "r²SCAN", "program": "dft", "energy_above_hull_meV_per_atom": 16, "magnetic_order": "ferromagnetic"}, "notes_on_the_results": {"notes": ["The run for the nuclei lost most of the crystal's weak moments, so its values aren't those of the magnetic state.", "At Ca1, Ca2 and Ca3, a coarser mesh of k-points may change the gradient by up to a quarter, or by 0.04 × 10²¹ V/m² where it is small.", "The remaining notes are on the crystal's structure and ground state.", "DFT often gives a metal weak moments that the real one lacks, so this one's may not be real."]}, "run_times": {"this_property": ["r²SCAN single point with electric field gradients, 2 runs (10 atoms, spin-polarised): 7.1 min (336 k-points) and 17 min (720 k-points) on 16 vCPUs (AMD EPYC)."]}}